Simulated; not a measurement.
{"film": "Mo", "face": "Mo(110)", "precursor": "MoCp(CO)2(NO)", "co_reactants": ["H2"], "abbreviations": {"CpH": "cyclopentadiene, C5H6", "Cp": "cyclopentadienyl, C5H5"}, "about": "A calculated cycle of thermal atomic layer deposition (ALD), in growth on one face of the film itself, so it says nothing of nucleation on another material. Its values are calculated, and use a measurement only where they say so. The precursor and the process may never have been tried, and volatility wasn't calculated. * marks an adsorbed species, (g) a gas and (s) a solid. Formulas show which atoms are joined, and no multiple bonds.", "caveat": "In rev-vdW-DF2's tests of this slab with Cl, CO and an adatom, a finer k-mesh than the energies' moved an energy of adsorption by up to 0.03 eV (1.5%), a wider cell (where the site was the same) by 0.02 eV (0.8%), and more held layers by 0.02 eV (0.9%), where the percentages are of those energies' mean size. ", "series": ["Thermal ALD on Mo(110) with H2, in which the metal's precursor changes", "Thermal ALD on Mo(110) from MoCp(CO)2(NO), in which the co-reactant changes", "Thermal ALD from MoCp(CO)2(NO) and H2, in which the film or its face changes"], "conditions": "MoCp(CO)2(NO) at 10 Pa for 2 s, then H2 at 100 Pa for 10 s, each followed by 5 s in vacuum.", "method": {"slab": "The slab was cut from the crystal at rev-vdW-DF2's lattice (a = 3.149 Å), and is 6.7 Å thick, with its lowest 50% of atoms held.", "dft": "Plane-wave PAW DFT in our DFT code. Each adsorbed fragment and each step was calculated alone on a slab about 11 to 14 Å wide. Learned potentials proposed poses and paths, and rev-vdW-DF2 gave the structures and the adsorbates' harmonic vibrations. r²SCAN+rVV10, optB88-vdW and RPBE are single points on those. optB88-vdW is close kin to rev-vdW-DF2, so their agreement shows little. RPBE has no dispersion, and can leave a molecule unbound on those structures, which acts as a false barrier to its landing, so its kinetics means little for bulky precursors.", "network": "The steps were listed by rule: the loss of each ligand, the scissions of small fragments, chosen transfers of H and of ligands, and the ways to volatile products. A step outside that list may be faster. A metal complex or silane that any of our cycles doses is taken only in the pose in which it lands, even where a step makes it on the face. Some have a form that is lower by 0.2 to about 2 eV, so such a step can be far too slow. A larger ligand breaks down only by the one or two routes that a rough search with the learned potential PET-MAD found easiest, and takes H in one order. That choice matters: for one Ru precursor, adding other cycles' carbon fragments cut the growth 7 to 600 times, and the precursor's own deposition thousands of times.", "rates": "Harmonic transition-state theory, on the adsorbates' own modes less a saddle's lowest, with those under 50 cm⁻¹ raised to that, and ideal gases with their full entropy. There's no tunnelling, and equivalent paths count once. Diffusion and a molecule's landing in its adsorbed state are assumed to have no barrier. An atom joins or leaves a solid, with no barrier, as a bare adatom. On a flat face a lone one usually lies well above the solid, so the last ligand may leave more easily at a real step or island. A metal atom can also do so with one of the face's O, as at a kink, and in a further run with one halogen. Either can give etching, which may or may not be real. Where DFT's layers of a compound film's own elements, or of Al or Zn, gather into islands, atoms also pass straight between those and the solids, which can speed etching as well as growth, though a step's values are a lone adatom's. Other atoms first have to leave theirs.", "simulation": "Our own mean-field rate equations, with 15 sites a nm² and nothing fitted to measurements, ran from the clean face for up to 100 cycles. Residues can go on building up for thousands, so even a growth that isn't marked as still changing may later fall, or stop. By-products never return, one with a metal, Si or B but no C or H leaves no faster than its vapour pressure in that functional allows (where it isn't also a reactant, and the calculated solids and 100 Pa of O2 can make it up; RPBE's is often many powers of ten above the others', and can give false etching), and the face keeps its structure. In a cycle, residues stay on top and block the face, and a solid that their chemical potentials favour is only noted. The precursor was also run by itself, on the steps that all its cycles on this face share, and once more with its metal's carbides, nitrides, oxides and phosphides free to grow and one atomic layer of the film within reach. Any carbon of its own can also become graphite, with no barrier, in a third such run, and in no other. In those three its own O, and its N except on a nitride, are crowded as its other fragments are. No other solid has a surface of its own, so the model can miss the growth of an oxide that ends a real window. The cycles ended sooner only where they repeated exactly, or were very slow to integrate. Any others are marked as still changing if their deposit varied by over 5% plus 0.005 atoms a nm² in the last 30, unless they swing. A swing's mean can depend on the time steps. Bare foreign adatoms that are under 1e-20 a site name no solid, unless the face also holds islands of them, or bare carbon chains.", "crowding": "A fragment's binding weakens as in DFT's layers of it, or of one with the same two or more atoms other than H, and steeply beyond the densest, which a small cell can make too sharp for a large ligand. Any other, and NH3, is raised by the layer's spreading pressure times its van der Waals footprint, and if it's volatile by at most its binding. Any attraction in DFT's layers is left out, unless single atoms gather into islands. A gas with a calculated vapour pressure counts as volatile above 1e-4 Pa, a sharp switch that can itself start or stop the growth. Only this cycle's own layers lend their curves, so another cycle on this face may crowd the same fragment differently. A molecule that may lie on top of the layer takes almost no room, so one that evaporates slowly can pile up past a layer. A metal complex's saddle is raised as its reactants are, and any other by the mean of its two sides. There are no hydrogen bonds between unlike species, so NH3 and H2O are hindered too much. In 5678 of our rev-vdW-DF2 calculations of a fragment or a saddle in a layer of another, made after this rule was chosen, the mean rise was 0.52 eV, and 0.80 eV by this rule, whose mean error was 0.50 eV (77% of the rises' mean size). 40% of those layers were of O, CO, Cl or F, and 75% on pure metals. A full layer can jam, since a step's products need their whole size in it, which can give a false lack of growth. Growth can be very sensitive to those sizes: making one residue 7% smaller cut one cycle's a hundredfold, and giving fragments that differ only in H their own sizes, in place of one, moved some onsets by over 200 K, in several functionals alike. The model also assumes that H crowds only H, that bare metal atoms crowd only each other, that a co-reactant's own O, N, halogen, Si, B, Al or Zn species crowd only each other (but for O beside a halide or oxide precursor), and that all the rest crowd each other. In DFT's layers those groups do crowd each other. The assumption stands in for a real layer's defects and for reactions on top of it, so the groups' amounts can add up to more than a real face holds. One further run has a single group. Where a layer was calculated in two cells, and its lone fragment binds more strongly in the wider one than in the narrower, that gain is left out, as is any smaller repulsion."}, "checks_against_measurements": ["This model missed our pass mark against published processes (70% of each outcome right, and temperatures within 50 K, better than guessing their median and 75% in order). So did an earlier version, whose cases guided its changes. It ran at its own doses, on flat faces, and is fitted to no case, but wasn't built blind to any. Growth counted, self-limited or not, at any temperature that the paper tried, unless one foreign solid stayed favoured. The figures are rev-vdW-DF2's. Its new cases are too few for a pass. Of 6 processes that grew the metal, it grew it in 3, but all of those are just old cases with one more dose. In 6 that grew an oxide or a nitride, it grew no metal, but nothing else either. For 7 precursors, its temperatures of decomposition were a mean 219 K from the published ones (42% of the absolute temperature; +162 K with its sign), or 120 K (23%; +40 K) if their carbon can become graphite, against 85 K for guessing their median. Many of the published ones are only upper bounds, and one is disputed. On the old cases, which are no test of the changes, it grew the metal in 19 of the 24 that did (RPBE in 4, and rev-vdW-DF2 in 2 if every adsorbate crowds every other), and wrongly in 3 of the 11 that didn't. It was off by 78 K (16%; +58 K) in 18 lowest reported temperatures of growth, against 47 K for guessing, and by 267 K (50%; +255 K) in 8 of decomposition, or 126 K (24%; +37 K) with graphite, against 86 K. Temperatures outside 50 to 650 °C count as those ends, and without graphite 9 of the 15 precursors didn't decompose below 650 °C. Most of the processes that grew the metal burn the ligands of Ru, Rh or Ir, and none confirms the model's growth from a chloride, or of a silicide or an aluminide.", "Against the tabulated enthalpies of 26 whole reactions of 12 precursors (halides, carbonyls and RuO₄), for each molecule of precursor, the mean absolute error was 1.57 eV (47% of the mean size) in rev-vdW-DF2, 1.59 (47%) in r²SCAN+rVV10, 1.94 (57%) in optB88-vdW and 1.76 (52%) in RPBE. Every one was too far uphill in every method, so the methods' spread doesn't show this error. VASP repeated three of them in all but RPBE, and was a further 0.05 to 0.36 eV uphill (2% to 13% of the error). In rev-vdW-DF2, 93 differences between them of over 0.3 eV (5.1 on average) were 15% off, and 95% had the right sign. So rev-vdW-DF2 missed our pass mark (0.5 eV and 15%). For 3 that burn two precursors' ligands, the mean absolute error was 5.53 eV (8.9% of the mean size) in rev-vdW-DF2, 4.46 (7.1%) in r²SCAN+rVV10, 5.67 (9.1%) in optB88-vdW and 4.88 (7.8%) in RPBE. So rev-vdW-DF2 missed our pass mark (the same).", "Against 15 barriers of small molecules on Ru, Rh, Ir and NiAl, derived from measurements (three are those of functionals that match molecular beams, one of them RPBE), the mean absolute error was 0.41 eV (46% of the mean size) in rev-vdW-DF2, 0.50 (55%) in r²SCAN+rVV10, 0.35 (39%) in optB88-vdW and 0.16 (18%) in RPBE. On average rev-vdW-DF2 put the 7 from the gas 0.56 eV (77%) too low, the 5 splittings on the surface 0.29 eV (31%) too low and the 3 recombinations 0.28 eV (22%) too high. In rev-vdW-DF2, 29 differences between them of over 0.2 eV (0.87 on average) were 58% off, and 86% had the right sign. So rev-vdW-DF2 missed our pass mark (0.2 eV and 25%, with differences under 50% off and 85% right in sign). RPBE met it. Trends between faces are barely tested. No measured case had a halogen, a precursor or a large ligand, or was on Mo or a silicide.", "Against 9 binding energies of H, O and small molecules on Ru, Rh and Ir, derived from measurements, the mean absolute error was 0.33 eV (29% of the mean size) in rev-vdW-DF2, 0.49 (43%) in r²SCAN+rVV10, 0.33 (29%) in optB88-vdW and 0.29 (25%) in RPBE. In rev-vdW-DF2, all of them were too strong. RPBE's error is mostly that of NH₃ and two alkanes, which it binds too weakly or not at all. In rev-vdW-DF2, 7 differences between them of over 0.2 eV (0.61 on average) were 25% off, and 100% had the right sign. So rev-vdW-DF2 missed our pass mark (0.2 eV and 25%, with differences under 50% off and 85% right in sign). Trends between faces are barely tested. No measured case had a halogen, a precursor or a large ligand, or was on Mo or a compound."], "this_network": {"fragments": 86, "steps": {"with a saddle": 120, "with no saddle on their lowest proposed path": 4, "with an estimated top": 7}, "layers": 18}, "how_steps_are_given": "Each functional's list is the reaction energy and the barrier (electronic, in eV), and log10 of the rate constant per second at 200, 300 and 400 °C. All are for the bare face, and count from reactants that lie apart, so crowding changes them. A rate is the constant times each reactant's coverage, and a landing's is for one site at its dose's pressure. The bonds and the prefactor are rev-vdW-DF2's, and the prefactor goes with the electronic barrier at 300 °C. The lists of fastest steps rank only scissions, chosen transfers and desorption, and not additions or most other reverse steps, which may be faster.", "cycle": {"simulation": "rev-vdW-DF2's at 600 °C", "outcome": "self-limited growth, with solid MoC favoured", "its last cycle's balance for each Mo atom, to two figures, without traces but with side reactions, which an endless supply of gas can make huge": "MoCp(CO)2(NO)(g) → Mo(s) + 0.081 CpH(g) + 0.086 C2H4(g) + 1.2 C2H2(g) + HCN(g) + 3 CO(g) + 0.34 H2(g)", "route": "One closed route along that cycle's net flows, for one unit of Mo. Others run beside it, so its net reaction needn't be the balance. On balance this route takes up no H2.", "net": {"reaction": "MoCp(CO)2(NO)(g) → Mo(s) + 3/2 C2H2(g) + HCN(g) + 3 CO(g) + 1/2 H2(g)", "electronic energy, and free energy at 200, 300 and 400 °C with each gas at 1 bar, in eV": {"rev-vdW-DF2": [6.45, 2.31, 1.55, 0.79], "r²SCAN+rVV10": [6.72, 2.59, 1.83, 1.06], "optB88-vdW": [6.22, 2.08, 1.32, 0.56], "RPBE": [5.67, 1.53, 0.77, 0.01]}, "agreement": "The functionals agree on the sign at 300 °C, where they differ by up to 1.06 eV, or 78% of its mean size.", "by_other_methods": {"about": "Enthalpy at 298 K, partly from measurement. The gases and the solid's free atoms are in each method, in Gaussians, with rev-vdW-DF2's vibrations. The atoms condense by their elements' measured enthalpies of sublimation (CRC Handbook, 2000), and a compound forms from its elements in rev-vdW-DF2. It has no spin–orbit coupling, whose lowering of a heavy atom would put deposition further downhill. No rate or simulation uses it. Against the tabulated enthalpies of 12 reductions of gaseous halides and oxides by H₂, the mean absolute error was 0.46 eV (20% of the mean size) in ωB97M-V, 0.55 (23%) in ωB97M(2) and 0.35 (15%) in CCSD(T). So ωB97M-V missed our pass mark (0.5 eV and 15%). On the 26 reactions by which the slabs' methods were checked, the mean absolute error was 0.72 eV (21% of the mean size) in ωB97M-V, 0.85 (25%) in ωB97M(2) and 0.32 (9.4%) in CCSD(T). On the 3 that burn ligands, the mean absolute error was 1.68 eV (2.7% of the mean size) in ωB97M-V, 1.68 (2.7%) in ωB97M(2) and 0.32 (2.1%) in CCSD(T) (on the 1 that gave a value). No scored case had Rh or Ir.", "enthalpy_at_25_°C_eV": {"CCSD(T)": 3.63, "ωB97M-V": 3.17, "ωB97M(2)": 4.21}}}, "doses": [{"dose": "MoCp(CO)2(NO)", "sum": "MoCp(CO)2(NO)(g) + C* → MoCpN(CO)* + 2 CO(g)", "steps": [{"step": "MoCp(CO)2(NO)(g) → MoCp(CO)2(NO)*", "rev-vdW-DF2": [-6.14, 0.0, 3.7, 3.7, 3.6], "r²SCAN+rVV10": [-6.77, 0.0, 3.7, 3.7, 3.6], "optB88-vdW": [-5.96, 0.0, 3.7, 3.7, 3.6], "RPBE": [-3.51, 0.0, 3.7, 3.7, 3.6]}, {"step": "MoCp(CO)2(NO)* → MoCpN(CO)2* + O*, with no saddle by assumption", "note": "Many starts of MoCp(CO)2(NO)* fell apart as they relaxed on the learned potential PET-MAD, so the simulation lets it split and rejoin with no saddle, beside any path that has one. DFT didn't test that.", "reaction_energy_eV": {"rev-vdW-DF2": -3.84, "r²SCAN+rVV10": -4.08, "optB88-vdW": -3.86, "RPBE": -3.71}}, {"step": "MoCpN(CO)2* → MoCpN(CO)* + CO*", "rev-vdW-DF2": [0.58, 1.05, 2.3, 4.2, 5.6], "r²SCAN+rVV10": [0.51, 1.08, 2.0, 4.0, 5.4], "optB88-vdW": [0.52, 1.01, 2.7, 4.6, 5.9], "RPBE": [0.33, 0.98, 3.0, 4.9, 6.1], "bonds_at_the_saddle": "Mo–C 2.70 Å", "log10_prefactor": 13.5}, {"step": "C* + O* → CO*", "rev-vdW-DF2": [1.73, 2.56, -13.8, -9.0, -5.7], "r²SCAN+rVV10": [1.88, 2.79, -16.1, -11.0, -7.4], "optB88-vdW": [1.71, 2.54, -13.5, -8.8, -5.5], "RPBE": [1.4, 2.42, -12.3, -7.8, -4.7], "bonds_at_the_saddle": "C–O 1.88 Å", "log10_prefactor": 13.5}, {"step": "CO* → CO(g)", "times": "2", "rev-vdW-DF2": [1.97, 1.97, -4.7, -1.1, 1.4], "r²SCAN+rVV10": [2.17, 2.17, -6.7, -2.8, -0.1], "optB88-vdW": [1.91, 1.91, -4.0, -0.5, 1.8], "RPBE": [1.45, 1.45, 0.9, 3.5, 5.3], "log10_prefactor": 16.2}]}, {"dose": "H2", "sum": "MoCpN(CO)* → Mo(s) + 3/2 C2H2(g) + HCN(g) + CO(g) + 1/2 H2(g) + C*", "steps": [{"step": "MoCpN(CO)* → MoCpN* + CO*", "rev-vdW-DF2": [0.7, 0.82, 4.5, 6.0, 7.1], "r²SCAN+rVV10": [0.72, 0.92, 3.4, 5.2, 6.4], "optB88-vdW": [0.74, 0.75, 5.2, 6.7, 7.7], "RPBE": [0.97, 0.97, 4.1, 5.8, 7.0], "bonds_at_the_saddle": "Mo–C 2.83 Å", "log10_prefactor": 13.2}, {"step": "MoCpN* → Mo(Cp)* + N*", "rev-vdW-DF2": [0.36, 0.99, 2.7, 4.6, 5.8], "r²SCAN+rVV10": [0.37, 1.02, 2.4, 4.3, 5.6], "optB88-vdW": [0.39, 0.96, 3.0, 4.8, 6.1], "RPBE": [0.41, 0.93, 3.3, 5.1, 6.3], "bonds_at_the_saddle": "Mo–N 3.02 Å", "log10_prefactor": 13.3}, {"step": "Mo(Cp)* → Mo* + (Cp)*", "rev-vdW-DF2": [-0.03, 0.15, 11.0, 11.3, 11.5], "r²SCAN+rVV10": [-0.05, 0.18, 10.7, 11.1, 11.3], "optB88-vdW": [-0.07, 0.11, 11.4, 11.7, 11.9], "RPBE": [-0.12, 0.11, 11.4, 11.6, 11.8], "bonds_at_the_saddle": "Mo–C 3.27 Å", "log10_prefactor": 12.6}, {"step": "(Cp)* → CHCHCHCHCH*", "rev-vdW-DF2": [-0.53, 0.63, 6.7, 7.8, 8.6], "r²SCAN+rVV10": [-0.61, 0.65, 6.6, 7.7, 8.5], "optB88-vdW": [-0.52, 0.66, 6.4, 7.6, 8.4], "RPBE": [-0.46, 0.69, 6.2, 7.4, 8.2], "bonds_at_the_saddle": "C–C 2.00 Å", "log10_prefactor": 13.4}, {"step": "CHCHCHCHCH* → CHCHCCHCH* + H*", "rev-vdW-DF2": [-0.44, 0.43, 10.5, 11.0, 11.4], "r²SCAN+rVV10": [-0.53, 0.4, 10.7, 11.2, 11.6], "optB88-vdW": [-0.42, 0.48, 9.9, 10.5, 11.0], "RPBE": [-0.38, 0.49, 9.8, 10.5, 10.9], "bonds_at_the_saddle": "C–H 1.54 Å", "log10_prefactor": 14.8}, {"step": "CHCHCCHCH* → CHCHC* + C2H2*", "rev-vdW-DF2": [-0.74, 0.59, 7.0, 8.1, 8.9], "r²SCAN+rVV10": [-0.89, 0.61, 6.8, 7.9, 8.7], "optB88-vdW": [-0.68, 0.65, 6.4, 7.6, 8.4], "RPBE": [-0.75, 0.61, 6.9, 8.0, 8.8], "bonds_at_the_saddle": "C–C 1.98 Å", "log10_prefactor": 13.3}, {"step": "CHCHC* → CHC* + CH*", "rev-vdW-DF2": [-0.91, 0.38, 9.2, 9.9, 10.3], "r²SCAN+rVV10": [-1.03, 0.37, 9.4, 10.0, 10.4], "optB88-vdW": [-0.91, 0.4, 9.0, 9.7, 10.2], "RPBE": [-0.94, 0.39, 9.2, 9.8, 10.3], "bonds_at_the_saddle": "C–C 1.86 Å", "log10_prefactor": 13.2}, {"step": "CHC* → C2* + H*", "times": "1/2", "rev-vdW-DF2": [-0.15, 1.0, 3.8, 5.5, 6.6], "r²SCAN+rVV10": [-0.21, 1.02, 3.6, 5.3, 6.5], "optB88-vdW": [-0.14, 1.05, 3.3, 5.1, 6.3], "RPBE": [-0.1, 1.05, 3.3, 5.0, 6.3], "bonds_at_the_saddle": "C–H 1.39 Å", "log10_prefactor": 14.3}, {"step": "C2* → 2 C*", "times": "1/2", "rev-vdW-DF2": [0.13, 1.78, -5.2, -2.0, 0.3], "r²SCAN+rVV10": [0.1, 1.82, -5.6, -2.3, 0.1], "optB88-vdW": [0.21, 1.78, -5.1, -1.9, 0.4], "RPBE": [0.35, 1.74, -4.7, -1.5, 0.7], "bonds_at_the_saddle": "C–C 2.06 Å", "log10_prefactor": 13.7}, {"step": "CO* → CO(g)", "values": "as above"}, {"step": "CH* → C* + H*", "rev-vdW-DF2": [-0.01, 1.11, 2.3, 4.2, 5.5], "r²SCAN+rVV10": [-0.03, 1.18, 1.5, 3.5, 4.9], "optB88-vdW": [0.04, 1.17, 1.6, 3.6, 5.0], "RPBE": [0.16, 1.24, 0.9, 3.0, 4.5], "bonds_at_the_saddle": "C–H 1.53 Å", "log10_prefactor": 13.9}, {"step": "CHC* + H* → C2H2*", "times": "1/2", "rev-vdW-DF2": [0.03, 1.1, 2.0, 4.1, 5.5], "r²SCAN+rVV10": [0.08, 1.2, 1.0, 3.2, 4.8], "optB88-vdW": [0.01, 1.11, 1.9, 4.0, 5.4], "RPBE": [-0.01, 1.1, 2.0, 4.1, 5.5], "bonds_at_the_saddle": "C–H 1.69 Å", "log10_prefactor": 13.8}, {"step": "C2H2* → C2H2(g)", "times": "3/2", "rev-vdW-DF2": [4.13, 4.13, -26.5, -18.9, -13.6], "r²SCAN+rVV10": [4.46, 4.46, -30.1, -21.9, -16.1], "optB88-vdW": [3.98, 3.98, -24.9, -17.6, -12.5], "RPBE": [3.41, 3.41, -18.9, -12.6, -8.2], "log10_prefactor": 17.4}, {"step": "C* + N* → CN*", "rev-vdW-DF2": [0.51, 1.96, -7.7, -4.1, -1.5], "r²SCAN+rVV10": [0.58, 2.09, -9.1, -5.2, -2.5], "optB88-vdW": [0.52, 1.95, -7.5, -4.0, -1.4], "RPBE": [0.43, 1.84, -6.4, -3.0, -0.6], "bonds_at_the_saddle": "C–N 1.88 Å", "log10_prefactor": 13.2}, {"step": "CN* + H* → HCN*", "rev-vdW-DF2": [0.12, 1.24, 0.5, 2.8, 4.4], "r²SCAN+rVV10": [0.18, 1.32, -0.4, 2.1, 3.8], "optB88-vdW": [0.11, 1.25, 0.4, 2.7, 4.3], "RPBE": [0.08, 1.24, 0.5, 2.8, 4.4], "bonds_at_the_saddle": "C–H 1.65 Å", "log10_prefactor": 13.7}, {"step": "HCN* → HCN(g)", "rev-vdW-DF2": [3.36, 3.36, -18.3, -12.1, -7.8], "r²SCAN+rVV10": [3.65, 3.65, -21.4, -14.7, -10.0], "optB88-vdW": [3.23, 3.23, -16.9, -11.0, -6.8], "RPBE": [2.58, 2.58, -9.9, -5.2, -1.9], "log10_prefactor": 17.4}, {"step": "2 H* → H2*, with no saddle by assumption", "times": "1/2", "note": "Many starts of H2* fell apart as they relaxed on the learned potential PET-MAD, so the simulation lets it split and rejoin with no saddle, beside any path that has one. DFT didn't test that.", "reaction_energy_eV": {"rev-vdW-DF2": 1.01, "r²SCAN+rVV10": 1.13, "optB88-vdW": 0.99, "RPBE": 0.95}}, {"step": "H2* → H2(g)", "times": "1/2", "rev-vdW-DF2": [0.4, 0.4, 10.5, 11.1, 11.6], "r²SCAN+rVV10": [0.49, 0.49, 9.5, 10.3, 10.9], "optB88-vdW": [0.35, 0.35, 11.0, 11.6, 11.9], "RPBE": [0.21, 0.21, 12.6, 12.8, 13.0], "log10_prefactor": 14.7}, {"step": "Mo* → Mo(s)", "reaction_energy_eV": {"rev-vdW-DF2": -1.12, "r²SCAN+rVV10": -1.18, "optB88-vdW": -1.03, "RPBE": -0.99}}]}]}, "competing_reactions": {"fastest_steps_of_each_reactant_and_ligand": {"MoCp(CO)2(NO)*": [{"step": "MoCp(CO)2(NO)* → MoCpN(CO)2* + O*, with no saddle by assumption", "values": "as above"}, {"step": "MoCp(CO)2(NO)* → MoCp(CO)(NO)* + CO*", "rev-vdW-DF2": [-0.04, 0.55, 7.5, 8.5, 9.2], "r²SCAN+rVV10": [-0.13, 0.54, 7.6, 8.6, 9.3], "optB88-vdW": [-0.08, 0.53, 7.6, 8.6, 9.3], "RPBE": [-0.17, 0.59, 7.0, 8.1, 8.9], "bonds_at_the_saddle": "Mo–C 2.58 Å", "log10_prefactor": 13.3}, {"step": "MoCp(CO)2(NO)* → MoCp(CO)2* + NO*", "rev-vdW-DF2": [-0.37, 0.52, 7.4, 8.3, 9.0], "r²SCAN+rVV10": [-0.49, 0.51, 7.4, 8.4, 9.0], "optB88-vdW": [-0.37, 0.53, 7.2, 8.2, 8.9], "RPBE": [-0.38, 0.55, 7.0, 8.0, 8.7], "bonds_at_the_saddle": "Mo–O 2.92 Å", "log10_prefactor": 12.8}, {"step": "MoCp(CO)2(NO)* → MoCp(CO)2(NO)(g)", "rev-vdW-DF2": [6.14, 6.14, -44.8, -33.3, -25.3], "r²SCAN+rVV10": [6.77, 6.77, -51.5, -38.9, -30.0], "optB88-vdW": [5.96, 5.96, -42.8, -31.7, -23.9], "RPBE": [3.51, 3.51, -16.7, -10.2, -5.6], "log10_prefactor": 20.7}], "H2*": [{"step": "H2* → 2 H*", "rev-vdW-DF2": [-1.01, 0.07, 12.9, 12.9, 13.0], "r²SCAN+rVV10": [-1.13, 0.05, 13.0, 13.1, 13.1], "optB88-vdW": [-0.99, 0.09, 12.7, 12.8, 12.8], "RPBE": [-0.95, 0.07, 12.9, 12.9, 12.9], "bonds_at_the_saddle": "H–H 1.02 Å", "log10_prefactor": 13.5}, {"step": "H2* → H2(g)", "values": "as above"}], "(Cp)*": [{"step": "(Cp)* → CHCHCHCHCH*", "values": "as above"}, {"step": "(Cp)* → cyclo[CCHCHCHCH]* + H*", "rev-vdW-DF2": [-0.31, 0.75, 6.2, 7.3, 8.2], "r²SCAN+rVV10": [-0.41, 0.75, 6.2, 7.4, 8.2], "optB88-vdW": [-0.29, 0.8, 5.7, 6.9, 7.8], "RPBE": [-0.27, 0.78, 5.9, 7.1, 8.0], "bonds_at_the_saddle": "C–H 1.51 Å", "log10_prefactor": 14.0}], "CO*": [{"step": "CO* → C* + O*", "rev-vdW-DF2": [-1.73, 0.83, 3.9, 5.4, 6.4], "r²SCAN+rVV10": [-1.88, 0.9, 3.1, 4.7, 5.8], "optB88-vdW": [-1.71, 0.82, 4.0, 5.4, 6.4], "RPBE": [-1.4, 1.03, 1.8, 3.6, 4.9], "bonds_at_the_saddle": "C–O 1.88 Å", "log10_prefactor": 12.7}, {"step": "CO* → CO(g)", "values": "as above"}], "NO*": [{"step": "NO* → N* + O*", "note": "Its lowest proposed path had no saddle. Any further barrier is the height of a pose on that path over the lowest one.", "rev-vdW-DF2": [-3.16, 0.0, 13.0, 13.1, 13.1], "r²SCAN+rVV10": [-3.37, 0.0, 13.0, 13.1, 13.1], "optB88-vdW": [-3.22, 0.0, 13.0, 13.1, 13.1], "RPBE": [-3.12, 0.0, 13.0, 13.1, 13.1], "log10_prefactor": 13.1}, {"step": "NO* → NO(g)", "rev-vdW-DF2": [3.82, 3.82, -23.5, -16.5, -11.5], "r²SCAN+rVV10": [3.96, 3.96, -24.9, -17.7, -12.6], "optB88-vdW": [3.8, 3.8, -23.2, -16.2, -11.4], "RPBE": [2.97, 2.97, -14.3, -8.9, -5.1], "log10_prefactor": 17.2}]}, "the_precursor_alone": {"about": "One dose and purge of the precursor on the clean face at 400 °C, in rev-vdW-DF2's simulation.", "gases_given_off_less_taken_up_per_nm2": {"MoCp(CO)2(NO)(g)": -2.1, "CO(g)": 1.9, "H2(g)": 0.34, "N2(g)": 0.014, "HCN(g)": 0.0063}, "left_on_each_nm2": {"O*": 2.4, "MoCpN(CO)*": 1.9, "C2*": 0.4, "C*": 0.21, "N*": 0.11}, "one_of_its_routes": "MoCp(CO)2(NO)(g) → MoCpN(CO)* + CO(g) + O*", "steps": [{"step": "MoCp(CO)2(NO)(g) → MoCp(CO)2(NO)*", "values": "as above"}, {"step": "MoCp(CO)2(NO)* → MoCpN(CO)2* + O*, with no saddle by assumption", "values": "as above"}, {"step": "MoCpN(CO)2* → MoCpN(CO)* + CO*", "values": "as above"}, {"step": "CO* → CO(g)", "values": "as above"}]}, "by_thermodynamics": {"about": "Each reactant's most favourable overall reaction by itself or with the film, whatever its rate, among the calculated solids and this network's gases, by rev-vdW-DF2's free energy at 300 °C.", "MoCp(CO)2(NO)": {"reaction": "33/2 Mo(s) + MoCp(CO)2(NO)(g) → 7 Mo2C(s) + Mo2N(s) + 3/2 MoO2(s) + 5/2 H2(g)", "electronic energy, and free energy at 200, 300 and 400 °C with each gas at 1 bar, in eV": {"rev-vdW-DF2": [-10.91, -11.78, -11.79, -11.84], "r²SCAN+rVV10": [-10.81, -11.68, -11.7, -11.74], "optB88-vdW": [-10.86, -11.73, -11.75, -11.79], "RPBE": [-6.62, -7.49, -7.5, -7.54]}, "agreement": "The functionals agree on the sign at 300 °C, where they differ by up to 4.29 eV, or 40% of its mean size."}, "H2": "none"}, "decomposition_in_the_gas": {"method": "Single points in Gaussian bases in our DFT code, on PBE0-D3(BJ) structures, for the single steps that a search with the learned potential OrbMol-v2 found likeliest. Saddles have transition-state theory's rates, and bonds that break without one a ceiling, from rejoining at every collision. The rates are for 10 Pa of the vapour in 100 Pa of N2, and are forward ones alone, so less is lost where the products rejoin. Surfaces, chains and routes of several steps aren't counted, and can be far faster. Against 5 measured rates of silanes' and aluminium alkyls' eliminations at high pressure, the rates were off by a mean factor of 18.1 in ωB97M-V, 19.8 in PBE0-D3(BJ) and 86.0 in r²SCAN-D4. As free-energy barriers, in ωB97M-V, 8 differences between them of over 0.2 eV (0.68 on average) were 29% off, and 100% had the right sign. So ωB97M-V missed our pass mark (tenfold, with differences under 50% off and 85% right in sign). No transition metal's rate was checked, nor the slowing at low pressure. These rates aren't in the simulation.", "MoCp(CO)2(NO)": {"fastest_at_400_°C": "MoCp(CO)2(NO) → MoCp(CO)(NO) + CO", "log10 of a ceiling on the calculated channels' forward rate per second at 200, 300 and 400 °C": {"ωB97M-V": [-3.8, 0.0, 2.7], "PBE0-D3(BJ)": [-7.1, -2.7, 0.4], "r²SCAN-D4": [-8.1, -3.5, -0.3], "ωB97M(2)": [-5.1, -1.0, 1.8], "CCSD(T)": [-4.5, -0.5, 2.2]}}, "H2": {"fastest_at_400_°C": "H2 → 2 H", "log10 of a ceiling on the calculated channels' forward rate per second at 200, 300 and 400 °C": {"ωB97M-V": [-39.8, -31.6, -25.8], "PBE0-D3(BJ)": [-38.0, -30.1, -24.5], "r²SCAN-D4": [-39.4, -31.3, -25.6], "ωB97M(2)": [-39.8, -31.6, -25.8], "CCSD(T)": [-40.2, -31.9, -26.1]}}}}, "simulated_growth": {"about": "Simulated every 25 °C. Growth is the metal's atoms a nm² in the last cycle, and counts from 0.15. It's unlimited, as in chemical vapour deposition, if it's over 30 or if a dose of the precursor by itself still deposits over a quarter as much after 200 to 1,900 s of it, on the shared steps, which lack any traps or routes that this cycle's add. That deposit may then still be changing, by tenfold or more. What one reactant deposits otherwise is named at about that share, and etching is a net loss of the metal. Such rates assume an endless supply of gas. Self-limited growth needn't be saturated, since the cycle may clear the residues that stop a reactant by itself. A window is where growth is self-limited, the metal's share of the deposit is within 9 at.% of the film's, the precursor doesn't go on depositing with its residues, and no foreign solid is named. One is named only if it's favoured at the end of every dose (in unlimited growth, of the precursor's), among the elements and the incomplete set of compounds, nearly all binary, that were calculated. The face also has to hold over one atom a nm² of each of its foreign elements, even if only in whole ligands, so a solid may be favoured within a window too. Of several, the one that gains most for each of its atoms is named, though another may be more stable. Wherever growth passed those tests as self-limited, up to five cycles were also run with the precursor's dose 100 times as long, and likewise with that of any co-reactant with Al or Zn. The precursor's part of a deposit is its metal, and that co-reactant's is all the rest. Unless that part was then under 4.5 atoms a nm², or under 7.5 times the usual growth, whole runs followed with the dose 10 and 100 times as long, and one that swings gives its mean. A rise from one length to the next is steep if each usual dose's length adds over 0.15 atoms a nm², and over a quarter of the usual growth. Growth doesn't count as self-limited where that part passes 45 atoms a nm² (80 for the precursor on a metal, with a co-reactant of Si or B, or with one of Al or Zn where the precursor alone deposits under 0.15) with or after a steep rise, even if it then levels off. Where the hundredfold dose gave under 45, but over 13.5 and over 22.5 times the usual growth, a dose 1,000 times as long was run too, which counts only if its own rise is steep. All those runs start from the clean face, which a longer dose can poison sooner, so a rise can be missed. The amounts are given up to 400 °C, and not for the further runs. All four functionals put every checked deposition from a halide, a carbonyl or RuO4 too far uphill, by about half of its enthalpy's mean size, so a lack of growth, or etching, may be false even where they agree.", "doubt": "The precursor's carbon has no sink in the model's main runs, so any that stays shuts the face, and limits the growth by assumption. A lack of deposition by the precursor alone, or a window's upper end, is therefore no sign that it's stable. In the other limit, if its carbon can also become graphite with no barrier, which may be too easy, the precursor alone first goes on depositing at 575 °C in rev-vdW-DF2. Only bare C atoms and chains become graphite, so any other fragments can jam the face, and delay that by over 100 K.", "rev-vdW-DF2": {"outcomes": {"50 to 325 °C": "no growth of Mo, with solid C favoured", "350 to 375 °C": "no growth of Mo, with solid MoC favoured", "400 to 475 °C": "no growth of Mo, with solid C favoured", "500 to 575 °C": "no growth of Mo, with solid MoC favoured", "600 to 650 °C": "self-limited growth, with solid MoC favoured"}, "°C": [100, 150, 200, 250, 300, 350, 400], "Mo in a cycle": [0, 0, 0, 0, 0, 0.014, 0.026], "Mo from the precursor alone, with no sink for its carbon": [0, 0, 0, 0, 0, 0, 0], "Mo from the precursor alone, if its residues can form solids, and its carbon graphite, with no barrier": [0, 0, 0, 0, 0, 0, 0], "C left in broken ligands by its first dose": [0, 0, 0, 0, 0.03, 0.19, 1.0], "at_400_°C_where_the_cycles_give_no_growth": {"left_on_each_nm2": {"C2*": 6.4, "C*": 0.84, "O*": 0.5, "N*": 0.082}}}, "r²SCAN+rVV10": {"outcomes": {"50 to 300 °C": "no growth of Mo, with solid C favoured", "325 to 350 °C": "no growth of Mo, with solid MoC favoured", "375 °C": "no growth of Mo, with solid C favoured", "400 to 600 °C": "no growth of Mo, with solid MoC favoured", "625 to 650 °C": "self-limited growth, with solid MoC favoured"}, "°C": [100, 150, 200, 250, 300, 350, 400], "Mo in a cycle": [0, 0, 0, 0, 0, 0], "Mo from the precursor alone, with no sink for its carbon": [0, 0, 0, 0, 0, 0, 0], "Mo from the precursor alone, if its residues can form solids, and its carbon graphite, with no barrier": [0, 0, 0, 0, 0, 0, 0], "C left in broken ligands by its first dose": [0, 0, 0, 0, 0.0051, 0.04, 0.24], "at_400_°C_where_the_cycles_give_no_growth": {"left_on_each_nm2": {"O*": 6.1, "C2*": 3.7, "N*": 0.31, "C*": 0.29}, "most_limiting_step": "None was confirmed. Making C* + O* → CO* ten times faster both ways raises the growth a few cycles later from 0.036 to 0.054, the most of 1 tried that pile up no residue, but that gain fades. Over the last 20 of 200 more cycles the mean growth is 0.057 with that haste, and 0.038 without. No other step was followed so long."}}, "optB88-vdW": {"outcomes": {"50 to 500 °C": "no growth of Mo, with solid C favoured", "525 to 600 °C": "self-limited growth, with solid C favoured", "625 to 650 °C": "self-limited growth, with solid MoC favoured"}, "°C": [100, 150, 200, 250, 300, 350, 400], "Mo in a cycle": [0, 0, 0, 0, 0, 0.009, 0.008], "Mo from the precursor alone, with no sink for its carbon": [0, 0, 0, 0, 0, 0, 0], "Mo from the precursor alone, if its residues can form solids, and its carbon graphite, with no barrier": [0, 0, 0, 0, 0, 0, 0], "earlier_cycles_that_did_grow_where_the_last_doesn't,_if_ten_or_more": {"325 °C": 10}, "C left in broken ligands by its first dose": [0, 0, 0, 0, 0.039, 0.21, 0.89], "at_400_°C_where_the_cycles_give_no_growth": {"left_on_each_nm2": {"C2*": 6.6, "C*": 1.0}, "most_limiting_step": "CH2CH* + H* → C2H4*, in the dose and purge of H2. Its barrier on the bare face is 0.92 eV. Made ten times faster both ways, it raises the growth a few cycles later from 0.0079 to 0.049, the most of 19 tried that pile up no residue. Over the last 20 of 200 more cycles the mean growth is 0.06 with that haste, and 0.0079 without."}}, "RPBE": {"outcomes": {"50 to 75 °C": "no growth of Mo, with solid Mo2C favoured", "100 to 300 °C": "no growth of Mo, with solid C favoured", "325 to 425 °C": "no growth of Mo", "450 °C": "self-limited growth", "475 to 650 °C": "self-limited growth, with solid Mo2C favoured"}, "°C": [100, 150, 200, 250, 300, 350, 400], "Mo in a cycle": [0, 0, 0, 0, 0, 0, 0], "Mo from the precursor alone, with no sink for its carbon": [0, 0, 0, 0, 0, 0, 0], "Mo from the precursor alone, if its residues can form solids, and its carbon graphite, with no barrier": [0, 0, 0, 0, 0, 0, 0], "still_changing_in_the_last_cycle": "325 and 425 to 450 °C", "earlier_cycles_that_did_grow_where_the_last_doesn't,_if_ten_or_more": {"300 °C": 22, "325 °C": 27, "350 °C": 26, "375 °C": 25, "400 °C": 25}, "C left in broken ligands by its first dose": [0, 0, 0, 0.0097, 0.096, 0.54, 2.1], "at_400_°C_where_the_cycles_give_no_growth": {"left_on_each_nm2": {"O*": 14, "MoCpN(CO)*": 0.077}}}, "rev-vdW-DF2, if every adsorbate crowds every other": {"50 to 350 °C": "no growth of Mo, with solid C favoured", "375 to 400 °C": "no growth of Mo, with solid MoC favoured", "425 to 500 °C": "no growth of Mo, with solid C favoured", "525 to 575 °C": "no growth of Mo, with solid MoC favoured", "600 to 650 °C": "self-limited growth, with solid MoC favoured"}}, "one_simulated_cycle": {"about": "Cycle 9 of rev-vdW-DF2's simulation at 600 °C, on each nm². Only the largest amounts are given.", "doses": [{"dose": "MoCp(CO)2(NO)", "gases_given_off_less_taken_up": {"CO(g)": 0.33, "MoCp(CO)2(NO)(g)": -0.17}, "left_after_its_purge": {"C2*": 6.0, "C*": 1.4, "MoCpN(CO)*": 0.16}}, {"dose": "H2", "gases_given_off_less_taken_up": {"C2H2(g)": 0.2, "CO(g)": 0.16, "HCN(g)": 0.16, "H2(g)": 0.053, "C2H4(g)": 0.014, "CpH(g)": 0.013, "CH3(g)": 0.0051}, "left_after_its_purge": {"C2*": 5.7, "C*": 2.1}}]}, "simulated_window_up_to_400_°C": {"rev-vdW-DF2": "none", "r²SCAN+rVV10": "none", "optB88-vdW": "none", "RPBE": "none", "agreement": "No functional has one.", "rev-vdW-DF2, if every adsorbate crowds every other": "none"}}